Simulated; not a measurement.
{"formula": "Be2SeS", "space_group": "I-42d", "property": "vacancy", "of": {"defect": "Se vacancy", "charge": 0}, "method": {"name": "r²SCAN supercell, relaxed in a fixed cell", "program": "dft", "known_error": "In 25 pure metals the vacancy's energy was 0.3 eV from the measured one on average and up to 1.1 eV off, and five vacancies other than O's in compounds with a gap were 0.2 to 1.1 eV too low; no alloy or metallic compound was checked, and of magnetic compounds only two oxides, whose O vacancies were 0.3 and 0.9 eV too high."}, "notes": ["It is in a supercell of 64 atoms that repeats every 10.0 Å.", "In the compound the chemical potential of Se is at most its element's, and wherever it is lower, the vacancy costs less by as much.", "Only the neutral defect was calculated, though in a crystal with a gap a charged one may cost less.", "The remaining notes are on the crystal's structure and ground state.", "The gap in r²SCAN is typically 20 to 30% too narrow, by our tests."], "structure": {"cell": {"a": 5.015, "c": 10.022}, "sites": [["Be", "8d", 0.268, 0.25, 0.125], ["Se", "4a", 0, 0, 0], ["S", "4b", 0, 0, 0.5]], "relaxed_in": "r²SCAN", "starting_structure": "a calculated one from the Alexandria database"}, "values": {"formation_energy_with_its_atom_put_in_its_element_eV": 5.07, "the_same_with_no_atom_moved_eV": 5.25, "element_as": "trigonal Se (space group P3_121)", "change_of_net_moment_muB": 0.0}, "ground_state": {"method": "r²SCAN", "program": "dft", "energy_above_hull_meV_per_atom": 10, "magnetic_order": "none"}, "notes_on_the_results": {"notes": ["Relaxing moves the nearest atoms: 4 Be by 0.15 Å inwards.", "The crystal's gap in r²SCAN is 3.27 eV, and the vacancy leaves 2.0 electrons in it, about 1.1 eV above the valence band.", "A learned potential (PET-OMat) gave DFT its first guess, and found no other low minimum by pushing the atoms around this vacancy."]}, "run_times": {"this_property": ["The learned potential PET-OMat, relaxations of a supercell with a vacancy (63 atoms, 1 defect position): 25 s on 16 vCPUs (AMD EPYC).", "r²SCAN relaxation in a fixed cell, 2 runs (9 k-points, 4 steps): 10 s (63 atoms) and 18 s (64 atoms) on 16 vCPUs.", "r²SCAN single point, 3 runs (63 atoms): from 15 s (16 k-points) to 25 s (9 k-points, spin-polarised) on 16 vCPUs (Intel Xeon), summing to 61 s.", "r²SCAN single point, 3 runs: from 7 s (8 atoms, 128 k-points) to 26 s (63 atoms, 9 k-points) on 4 vCPUs (Intel Xeon), summing to 40 s.", "Together these used 33 vCPU-minutes.", "Its runs, timed or not, include those on the perfect crystal, but not any shared ones behind its element's energy."]}}